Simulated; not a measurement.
{"property": "formation energy and charge levels of a defect in a 2D semiconductor or insulator", "host": "monolayer WSe₂ (2H)", "formula": "WSe2", "defect": "the atoms of OH₂ on a site of Se", "symbol": "OH₂_Se", "series": ["Groups on a site of Se, in monolayer WSe₂, with what is put in changing", "Monolayers with OH₂ on the site of an anion, with the host changing"], "method": "Plane-wave PAW DFT in our DFT code, on a free-standing monolayer that repeats only in its plane, with no symmetry and no vibrations. r²SCAN+rVV10 made 99 rough relaxations in a cell of 48 sites at one k-point, from different sites, remade bonds, random moves and net spins, and from the lowest neutral shapes among 120 relaxations in the learned potential PET-MAD and in another. r²SCAN+rVV10 relaxed the lowest few at each charge in the main cell of 108 sites at Γ, and HSE06, which has no dispersion here, relaxed the lowest few of those, and each charge's shape at the next. r²SCAN+rVV10 also tried HSE06's lowest. rev-vdW-DF2 relaxed only r²SCAN+rVV10's lowest, or failing that HSE06's. Each of these three functionals has its own lattice, which is held. Forces were brought under 0.025 eV/Å. The charges from −2 to +2 were tried. The screened hybrid is a single point on HSE06's structure. It is r²SCAN with a share of exact exchange that follows the sheet's calculated screening, from 6% at short range to 100% at long range. Spin–orbit coupling is only in the values that name it, which are single points with any moment along the normal. Each listed charge's lowest state in the main cell was tested by our DFT code's search for lower electronic states. A charged cell is corrected to a lone defect by our own form of the dielectric-slab correction (after Komsa and others, Phys. Rev. X 4, 031044), with r²SCAN+rVV10's static polarisabilities and the far atoms' potentials.", "lab_check_and_known_error": "This kind missed its lab check for levels, sites and ionisation energies, and passed it for the type of doping. The levels were measured by tunnelling in Mo and W dichalcogenides on substrates, while these sheets are free, and are themselves uncertain by 0.1 to 0.35 eV. With spin–orbit shifts added, HSE06's one-electron levels missed 21 measured depths by 0.30 eV on average (14% of the gap, against a mark of 10%), mostly by being shallower, and ordered 87% of clearly different pairs rightly. Its charge transition levels missed 12 by 0.29 eV (15%), the screened hybrid's by 0.27 (14%), and both ordered only 55% rightly. HSE06 had the measured type of doping in 24 of 26 cases, and the site, shape or spin in 10 of 14, some of them measured on thicker crystals, and two hosts' ionisation energies missed by 3% on average. Before doubtful measurements were set aside those were 25 of 29, 10 of 15 and, for three hosts, 6%. No formation energy was checked against a measurement. In r²SCAN+rVV10, and mostly in Mo and W dichalcogenides, a cell about twice as large moved formation energies and levels by 0.02 eV on average (under 1% of the mean energy or gap), though a shallow carrier's can move by 0.2. In that functional VASP repeated 49 formation energies to 0.02 eV on average (0.7% of their mean size), and 99 levels to under 0.01 eV (0.3% of the gap). In 59 cases from across this kind, a search with three times the starts found an HSE06 state that was over 0.1 eV lower (4% of a typical gap) at 10 of 195 charges, by up to 0.85 eV, though at none in a Mo or W dichalcogenide.", "definitions": "A defect counts as named while its guests stay near their sites and no other atom leaves its own by most of a bond. Other defects of the same atoms, such as swaps, weren't searched in full. Charge transition levels are thermodynamic, between the lowest shapes and spins found at each charge, and include the weakly screened energy of charging a sheet in vacuum. Of the band gaps, only the screened hybrid's and G₀W₀'s have that energy too, so a level just beyond another method's edge (a negative depth) can be inside a free sheet's gap. The screened hybrid's depths can be a few tenths of an eV too large, as its gap is mostly wider than G₀W₀'s and lacks spin–orbit coupling. A substrate or a dielectric would narrow the gap, and make donors and acceptors shallower. A carrier spreads over the cell if its mean weight on the outer half of the atoms is over 60% of that on all. A charge that is only such a carrier isn't counted, and a method that doesn't hold a charge has no value for its levels. A defect that is positive at mid-gap acts as a donor, and one that is negative as an acceptor, while a neutral one may still be a deep trap. There two charges are given where a level lies within 0.1 eV, and a neutral defect's spread carrier counts as given up. The screening length is 2π times the in-plane polarisability. One-electron levels are Kohn–Sham eigenvalues above that method's valence band, aligned by the far atoms with no charge correction. They're among the ten bands on either side of the last filled one, less those that spread over the cell. Without spin or spin–orbit coupling each holds two electrons. HSE06's solid reservoirs have r²SCAN+rVV10's cells, which are scaled to its own minimum unless they hold layers, chains or molecules. In a limit that is rich in one of the host's elements, the monolayer sets the other's, and no further compound is considered. A method in which the monolayer is unstable against its elements has no such limits. Heights count from the bent sheet, and nearest atoms are in Å from the defect's middle, with z along the normal. Moments are Hirshfeld's. A small v is a vacancy.", "notes": ["In HSE06 and r²SCAN+rVV10 neutral OH₂_Se is metastable, since the same atoms are lower as another defect, which is described at the end. No barrier between them was calculated, and no other neutral value is of that form.", "In HSE06 the level to the charge -2 lies well inside the conduction band, and isn't listed."], "host_values": {"lattice_constants_Å": {"HSE06": [3.287], "r²SCAN+rVV10": [3.299], "rev-vdW-DF2": [3.304]}, "bonds_in_HSE06_Å": {"W–Se": [2.52]}, "band_gap_eV": {"HSE06": 2.08, "screened hybrid": 2.58, "r²SCAN+rVV10": 1.7, "rev-vdW-DF2": 1.6, "r²SCAN+rVV10 with spin–orbit coupling": 1.41, "G₀W₀ from r²SCAN, on HSE06's structure": 2.35}, "valence_band_from_the_vacuum_eV": {"HSE06": -5.47, "screened hybrid": -5.77, "r²SCAN+rVV10": -5.34, "rev-vdW-DF2": -5.31, "r²SCAN+rVV10 with spin–orbit coupling": -5.09}, "static_screening_length_in_r²SCAN+rVV10_Å": 44.1, "formation_energy_eV_per_formula_unit": {"HSE06": -1.94, "r²SCAN+rVV10": -1.62, "rev-vdW-DF2": -1.48}}, "formation_energy_when_neutral_eV": {"caution": "Some of these results are doubtful; see the notes after them.", "from O₂ gas, H₂ gas and solid Se (P3_121)": {"HSE06": 0.42, "r²SCAN+rVV10": 0.06, "rev-vdW-DF2": 0.05}, "on the two limits": "They are lower bounds, since a guest's own compounds with the host's elements may form first, which can raise them by several eV.", "W-rich, with O from O₂ gas and H from H₂ gas": {"HSE06": -0.55, "r²SCAN+rVV10": -0.75, "rev-vdW-DF2": -0.69}, "Se-rich, with O from O₂ gas and H from H₂ gas": {"HSE06": 0.42, "r²SCAN+rVV10": 0.06, "rev-vdW-DF2": 0.05}, "notes_on_the_results": {"caution": ["At the charge 0 the same atoms were 1.8 eV lower as another defect, in HSE06, which isn't counted."]}}, "charge_with_the_Fermi_level_at_mid_gap": {"HSE06": "0", "screened hybrid": "0", "r²SCAN+rVV10": "0", "rev-vdW-DF2": "0"}, "charges_stable_within_the_gap": {"HSE06": [2, 1, 0], "screened hybrid": [2, 1, 0, -1]}, "charge_transition_levels": [{"transition": "(+2/+1)", "from_the_vacuum_eV": {"HSE06": -5.29, "screened hybrid": -5.3, "r²SCAN+rVV10": -5.3, "rev-vdW-DF2": -5.29, "r²SCAN+rVV10 with spin–orbit coupling": -5.31}, "above_the_valence_band_eV": {"HSE06": 0.19, "screened hybrid": 0.47, "r²SCAN+rVV10": 0.04, "rev-vdW-DF2": 0.03, "r²SCAN+rVV10 with spin–orbit coupling": -0.22}, "below_the_conduction_band_eV": {"HSE06": 1.89, "screened hybrid": 2.11, "r²SCAN+rVV10": 1.66, "rev-vdW-DF2": 1.57, "r²SCAN+rVV10 with spin–orbit coupling": 1.63}}, {"transition": "(+1/0)", "caution": "Some of these results are doubtful; see the notes after them.", "from_the_vacuum_eV": {"HSE06": -5.07, "screened hybrid": -5.03, "r²SCAN+rVV10": -5.07, "rev-vdW-DF2": -5.21, "r²SCAN+rVV10 with spin–orbit coupling": -5.05}, "above_the_valence_band_eV": {"HSE06": 0.41, "screened hybrid": 0.74, "r²SCAN+rVV10": 0.27, "rev-vdW-DF2": 0.11, "r²SCAN+rVV10 with spin–orbit coupling": 0.04}, "below_the_conduction_band_eV": {"HSE06": 1.67, "screened hybrid": 1.84, "r²SCAN+rVV10": 1.43, "rev-vdW-DF2": 1.49, "r²SCAN+rVV10 with spin–orbit coupling": 1.38}, "notes_on_the_results": {"caution": ["At the charge 0 the same atoms were 1.8 eV lower as another defect, in HSE06, which isn't counted."]}}, {"transition": "(0/-1)", "caution": "Some of these results are doubtful; see the notes after them.", "from_the_vacuum_eV": {"HSE06": -3.32, "screened hybrid": -3.36, "r²SCAN+rVV10": -3.45, "rev-vdW-DF2": -3.5, "r²SCAN+rVV10 with spin–orbit coupling": -3.46}, "above_the_valence_band_eV": {"HSE06": 2.16, "screened hybrid": 2.41, "r²SCAN+rVV10": 1.9, "rev-vdW-DF2": 1.81, "r²SCAN+rVV10 with spin–orbit coupling": 1.63}, "below_the_conduction_band_eV": {"HSE06": -0.08, "screened hybrid": 0.17, "r²SCAN+rVV10": -0.19, "rev-vdW-DF2": -0.21, "r²SCAN+rVV10 with spin–orbit coupling": -0.21}, "notes_on_the_results": {"caution": ["The defect overlaps its images, so this value depends on the cell's size. In r²SCAN+rVV10 it moves by +0.14 eV from Γ to the zone's boundary. At the charge 0 the same atoms were 1.8 eV lower as another defect, in HSE06, which isn't counted. At the charge -1 the same atoms were 0.3 eV lower as another defect, in r²SCAN+rVV10's rough search, which isn't counted."]}}], "agreement_of_the_methods": "HSE06, r²SCAN+rVV10 and rev-vdW-DF2 agree on the sign of the formation energy from the elements, and span 0.37 eV, or 88% of the largest. HSE06, screened hybrid, r²SCAN+rVV10 and rev-vdW-DF2 agree on its charge at mid-gap. From the vacuum, the 4 functionals' (+2/+1) levels span 0.01 eV, or 0% of HSE06's gap. From the vacuum, the 4 functionals' (+1/0) levels span 0.18 eV, or 9% of HSE06's gap. From the vacuum, the 4 functionals' (0/-1) levels span 0.18 eV, or 9% of HSE06's gap.", "states": [{"charge": 2, "method": "HSE06", "net_spin_μB": 0, "structure": "One O lies 0.56 Å inwards from a site of Se, with 1 H at 0.96 Å and 3 W at 2.17 and 2.21 (×2) Å. One H lies 0.10 Å from the sheet's middle plane, in a hollow, with 3 W at 1.91 Å. One H lies 0.40 Å outwards and 0.05 Å sideways from a site of Se, with 1 O at 0.96 Å.", "Bader_charges_e": ["O -1.25", "H -0.40", "H +0.64"], "one_electron_levels_in_the_gap_eV": {"HSE06": ["1.62: empty, 64% on W, 25% on Se, 7% on H", "1.78: empty, 74% on W, 22% on Se", "1.84: empty, 54% on W, 32% on Se, 10% on H", "1.93: empty, 57% on W, 36% on Se, 5% on H"], "r²SCAN+rVV10 with spin–orbit coupling": ["0.89 (×2): empty", "1.09 (×2): empty", "1.17 (×2): empty", "1.24 (×2): empty"]}, "charge_correction_eV": 2.99, "nearest_atoms": ["O 0.55 0.32 1.05", "H -1.12 -0.64 -0.14", "H 0.56 0.33 2.01", "W -2.76 -1.59 -0.04", "W -1.08 1.26 -0.09", "W 0.55 -1.57 -0.09", "W 2.16 1.25 -0.09", "Se -2.79 0.34 -1.72", "Se -1.10 -2.59 -1.72", "Se 0.55 0.32 -1.80", "Se -2.73 0.32 1.63", "Se -1.08 -2.53 1.63", "Se 2.15 3.10 1.62", "Se 3.76 0.31 1.62", "Se -1.09 3.11 1.63", "Se 2.15 -2.50 1.63", "W -4.41 1.26 -0.01", "W -1.11 -4.45 -0.01", "W 0.52 4.06 -0.05", "W 3.78 -1.58 -0.05"]}, {"charge": 1, "method": "HSE06", "net_spin_μB": 1, "structure": "One O lies 0.58 Å inwards from a site of Se, with 1 H at 0.96 Å and 3 W at 2.17, 2.20 and 2.28 Å. One H lies 0.10 Å from the sheet's middle plane, bridging two atoms, with 3 W at 1.83, 1.85 and 2.24 Å. One H lies 0.38 Å outwards from a site of Se, with 1 O at 0.96 Å.", "largest_moments_μB": ["W 0.71", "W 0.07"], "Bader_charges_e": ["O -1.25", "H -0.34", "H +0.63"], "one_electron_levels_in_the_gap_eV": {"HSE06": ["0.50: up, filled, 62% on W, 28% on Se, 7% on H", "1.85: up, empty, 75% on W, 21% on Se", "2.03: up, empty, 59% on W, 32% on Se, 6% on H", "1.97: down, empty, 70% on W, 26% on Se"], "r²SCAN+rVV10 with spin–orbit coupling": ["0.48: filled", "1.19 (×2): empty", "1.27: empty", "1.35 (×2): empty"]}, "charge_correction_eV": 0.76, "nearest_atoms": ["O 0.57 0.29 1.03", "H -1.16 -0.59 -0.14", "H 0.58 0.30 1.99", "W -1.08 1.24 -0.08", "W -2.73 -1.56 -0.04", "W 2.21 1.19 -0.09", "W 0.80 -1.68 -0.10", "Se -2.78 0.34 -1.74", "Se -1.03 -2.56 -1.69", "Se 0.59 0.25 -1.78", "Se -2.71 0.33 1.65", "Se -0.98 -2.50 1.58", "Se 2.20 3.05 1.62", "Se 3.83 0.26 1.62", "Se -1.03 3.08 1.63", "Se 2.30 -2.57 1.68", "W -4.37 1.26 -0.01", "W -1.02 -4.46 -0.02", "W 0.58 4.03 -0.04"], "next_states_found": [{"higher_by_eV": {"HSE06": 0.04}, "net_spin_μB": 1, "structure": "One O lies 0.40 Å inwards and 0.31 Å sideways from a site of Se, with 1 H at 0.96 Å and 3 W at 2.13 (×2) and 2.72 Å. One H lies 0.05 Å from the sheet's middle plane, in a hollow, with 3 W at 1.90 and 1.95 (×2) Å. One H lies 0.51 Å outwards and 0.61 Å sideways from a site of Se, with 1 O at 0.96 Å."}]}, {"charge": 0, "method": "HSE06", "net_spin_μB": 0, "structure": "One O lies 0.23 Å inwards and 0.60 Å sideways from a site of Se, with 1 H at 0.96 Å and 2 W at 2.14 Å. From it, that site's other neighbours are 1 W at 3.15 Å. One H lies 0.50 Å inwards and 1.11 Å sideways from a site of Se, with 1 W at 1.64 Å. One H lies 0.55 Å outwards and 1.16 Å sideways from a site of Se, with 1 O at 0.96 Å.", "Bader_charges_e": ["O -1.21", "H -0.16", "H +0.58"], "one_electron_levels_in_the_gap_eV": {"HSE06": [], "r²SCAN+rVV10 with spin–orbit coupling": []}, "nearest_atoms": ["O 0.33 -0.19 1.45", "H -1.15 0.66 1.16", "H 0.82 -0.47 2.23", "W -2.04 1.18 -0.12", "W -0.10 -1.78 0.08", "W 1.49 0.97 0.08", "Se -3.52 0.16 1.62", "Se -1.90 2.97 1.62", "Se 1.53 -2.80 1.70", "Se 3.19 0.07 1.70", "Se -0.22 0.13 -1.55", "Se -1.81 -2.66 1.70", "Se 1.40 2.90 1.70", "W 3.14 -1.81 0.01", "W -3.46 -1.75 0.01", "W -0.21 3.87 0.01", "Se -3.56 0.07 -1.76", "Se -1.84 3.05 -1.76"], "next_states_found": [{"higher_by_eV": {"HSE06": 0.05}, "net_spin_μB": 0, "structure": "One O lies 0.27 Å inwards and 0.78 Å sideways from a site of Se, with 1 H at 0.96 Å and 2 W at 2.11 Å. From it, that site's other neighbours are 1 W at 3.24 Å. One H lies 0.26 Å inwards and 1.29 Å sideways from a site of Se, with 1 W at 1.66 Å. One H lies 0.12 Å outwards and 0.11 Å sideways from a site of Se, with 1 O at 0.96 Å."}, {"higher_by_eV": {"HSE06": 0.76}, "net_spin_μB": 2, "structure": "One O lies 0.45 Å inwards and 0.33 Å sideways from a site of Se, with 1 H at 0.96 Å and 2 W at 2.12 and 2.14 Å. From it, that site's other neighbours are 1 W at 2.79 Å. One H lies in the sheet's middle plane, bridging two atoms, with 3 W at 1.85 (×2) and 2.31 Å. One H lies 0.47 Å outwards and 0.60 Å sideways from a site of Se, with 1 O at 0.96 Å."}]}, {"charge": -1, "method": "HSE06", "net_spin_μB": 1, "structure": "One O lies 0.29 Å inwards and 0.61 Å sideways from a site of Se, with 1 H at 0.96 Å and 2 W at 2.13 Å. From it, that site's other neighbours are 1 W at 3.22 Å. One H lies 0.55 Å inwards and 1.15 Å sideways from a site of Se, with 1 W at 1.64 Å. One H lies 0.52 Å outwards and 1.11 Å sideways from a site of Se, with 1 O at 0.96 Å.", "largest_moments_μB": ["W 0.54", "W 0.13", "W 0.08"], "Bader_charges_e": ["O -1.21", "H -0.18", "H +0.58"], "one_electron_levels_in_the_gap_eV": {"HSE06": ["1.38: up, filled, 69% on W, 28% on Se", "0.37: down, filled, 66% on W, 31% on Se"], "r²SCAN+rVV10 with spin–orbit coupling": ["1.21: filled"]}, "charge_correction_eV": 0.72, "nearest_atoms": ["O 0.35 -0.22 1.40", "H -1.14 0.71 1.12", "H 0.79 -0.49 2.21", "W -2.12 1.18 -0.10", "W -0.07 -1.83 0.07", "W 1.64 0.85 0.08", "Se -1.92 2.97 1.63", "Se -3.53 0.12 1.65", "Se 1.56 -2.84 1.70", "Se 3.26 -0.02 1.76", "Se -0.23 0.14 -1.48", "Se 1.38 2.82 1.66", "Se -1.78 -2.70 1.70", "W -0.27 3.87 0.00", "W 3.17 -1.86 0.01", "W -3.44 -1.78 0.02", "Se -1.86 3.04 -1.76", "Se -3.56 0.02 -1.78"], "next_states_found": [{"higher_by_eV": {"HSE06": 0.0}, "net_spin_μB": 1, "structure": "One O lies 0.32 Å inwards and 0.76 Å sideways from a site of Se, with 1 H at 0.98 Å and 2 W at 2.09 Å. From it, that site's other neighbours are 1 W at 3.29 Å. One H lies 0.24 Å inwards and 1.36 Å sideways from a site of Se, with 1 W at 1.68 Å. One H lies 0.16 Å inwards and 0.22 Å sideways from a site of Se, with 1 O at 0.98 Å."}, {"higher_by_eV": {"HSE06": 0.18}, "net_spin_μB": 1, "structure": "One O lies 0.74 Å sideways from a site of Se, with 1 H at 0.96 Å and 2 W at 2.14 and 2.19 Å. From it, that site's other neighbours are 1 W at 3.33 Å. One H lies 0.77 Å inwards and 1.03 Å sideways from a site of Se, with 2 W at 1.68 and 2.02 Å. One H lies 0.41 Å outwards and 0.32 Å sideways from a site of Se, with 1 O at 0.96 Å. Of the host's atoms, these have drawn together: W–W from 3.29 to 2.93 Å."}]}], "lowest_neutral_shapes_of_the_search": [{"method": "r²SCAN+rVV10, roughly, in the small cell", "above_the_lowest_eV": 0.0, "net_spin_μB": 0, "structure": "One O lies 0.23 Å inwards and 0.61 Å sideways from a site of Se, with 1 H at 0.97 Å and 2 W at 2.15 Å. From it, that site's other neighbours are 1 W at 3.17 Å. One H lies 0.52 Å inwards and 1.10 Å sideways from a site of Se, with 1 W at 1.64 Å. One H lies 0.54 Å outwards and 1.19 Å sideways from a site of Se, with 1 O at 0.97 Å."}, {"method": "r²SCAN+rVV10, roughly, in the small cell", "above_the_lowest_eV": 0.06, "net_spin_μB": 0, "structure": "One O lies 0.28 Å inwards and 0.78 Å sideways from a site of Se, with 1 H at 0.98 Å and 2 W at 2.12 Å. From it, that site's other neighbours are 1 W at 3.24 Å. One H lies 0.25 Å inwards and 1.31 Å sideways from a site of Se, with 1 W at 1.66 Å. One H lies 0.15 Å sideways from a site of Se, with 1 O at 0.98 Å."}, {"method": "r²SCAN+rVV10, roughly, in the small cell", "above_the_lowest_eV": 0.72, "net_spin_μB": 0, "structure": "One O lies 0.57 Å inwards and 0.08 Å sideways from a site of Se, with 1 H at 0.97 Å and 3 W at 2.19 (×2) and 2.32 Å. One H lies 0.08 Å from the sheet's middle plane, bridging two atoms, with 2 W at 1.82 and 1.84 Å. One H lies 0.40 Å outwards and 0.09 Å sideways from a site of Se, with 1 O at 0.97 Å. Of the host's atoms, these have drawn together: W–W from 3.30 to 2.88 Å."}, {"method": "r²SCAN+rVV10, roughly, in the small cell", "above_the_lowest_eV": 0.81, "net_spin_μB": 2, "structure": "One O lies 0.55 Å inwards and 0.08 Å sideways from a site of Se, with 1 H at 0.97 Å and 3 W at 2.16, 2.22 and 2.29 Å. One H lies 0.08 Å from the sheet's middle plane, with 3 W at 1.77, 2.15 and 2.17 Å. One H lies 0.42 Å outwards and 0.12 Å sideways from a site of Se, with 1 O at 0.97 Å."}], "the_same_neutral_atoms_as_another_defect": {"lower_by_eV": {"HSE06": 1.8, "r²SCAN+rVV10": 1.91}, "method": "HSE06", "net_spin_μB": 0, "structure": "One O lies 0.68 Å inwards from a site of Se, with 3 W at 2.06 Å. One H lies 2.76 Å beyond the sheet's outer plane of atoms, in line with a site of Se along the normal, with 1 H at 0.75 Å. One H lies 2.02 Å outwards from a site of Se, with 1 H at 0.75 Å. No covalent bond's length joins the H₂ to the sheet."}, "run_times": ["r²SCAN+rVV10 single point in our DFT code (48 atoms): 18 s on 4 vCPUs (AMD EPYC).", "r²SCAN+rVV10 rough relaxations of the search, up to eight in turn, in our DFT code, 17 runs (50 atoms): 71 to 1,459 s each on 4 vCPUs (AMD EPYC 9755).", "relaxations with a learned potential, and not DFT (50 atoms): 10 s on one shared H100.", "relaxations with the learned potential PET-MAD, and not DFT (50 atoms): 178 s on 16 vCPUs (AMD EPYC).", "r²SCAN+rVV10 single point in our DFT code, 7 runs (108 to 110 atoms): 47 to 202 s each on 16 vCPUs (AMD EPYC, AMD EPYC 9755).", "r²SCAN+rVV10 relaxation in our DFT code, 18 runs (110 atoms): 136 to 643 s each on 16 vCPUs (AMD EPYC 9755, Intel Xeon 6975P-C, Intel Xeon Platinum 8488C).", "HSE06 single point in our DFT code (108 atoms): 17 s on one H200.", "HSE06 relaxation in our DFT code, 20 runs (110 atoms): 16 to 58 s each on one H100.", "r²SCAN+rVV10 search for a lower electronic state in our DFT code, 10 runs (110 atoms): 536 to 1,519 s each on 16 vCPUs (AMD EPYC 9755, Intel Xeon 6975P-C, Intel Xeon Platinum 8259CL, Intel Xeon Platinum 8488C).", "HSE06 search for a lower electronic state in our DFT code, 9 runs (110 atoms): 52 to 85 s each on one H100.", "screened hybrid single point in our DFT code (108 atoms): 36 s on one H200.", "screened hybrid single point with a search for a lower electronic state in our DFT code, 5 runs (110 atoms): 55 to 152 s each on one H100.", "rev-vdW-DF2 single point in our DFT code (108 atoms): 42 s on 16 vCPUs (AMD EPYC).", "rev-vdW-DF2 relaxation with a search for a lower electronic state in our DFT code, 5 runs (110 atoms): 119 to 519 s each on 16 vCPUs (AMD EPYC 9755, Intel Xeon 6975P-C).", "r²SCAN+rVV10 spin–orbit single point in our DFT code (108 atoms): 15 s on one H200.", "r²SCAN+rVV10 spin–orbit single point with a search for a lower electronic state in our DFT code, 5 runs (110 atoms): 25 to 60 s each on one H100."]}